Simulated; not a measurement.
{"formula": "Mo3SeCl7", "space_group": "P3m1", "property": "band gap", "method": {"name": "HSE06, without phonons or spin–orbit coupling", "program": "dft", "known_error": "In our one test on a magnet of a 4d or 5d metal HSE06's gap was about 2 eV wider than the measured one, and in 44 magnetic insulators of 3d metals it missed by 0.7 eV on average."}, "notes": ["Whether the gap is direct is judged in the zone of the magnetic cell, which is twice as large as the crystal's primitive cell and folds its bands.", "An atomic sphere holds only a third to three quarters of a 4d or 5d ion's spin.", "The remaining notes are on the crystal's structure and ground state.", "r²SCAN+U+rVV10 can choose the wrong magnetic order, or give one to a crystal that really has none."], "caution": "The crystal's structure or ground state is in some doubt; see the notes after the results.", "values": {"band_gap_eV": 2.39, "gap_type": "indirect, but nearly direct", "least_direct_gap_eV": 2.4, "sizes_of_the_largest_moments_within_atomic_spheres_μB": {"Mo": 2.15}}, "structure": {"cell": {"a": 7.308, "c": 5.859}, "sites": [["Mo", "3d", 0.1668, 0.8332, 0], ["Se", "1a", 0, 0, 0.2512], ["Cl", "1b", "1/3", "2/3", 0.7395], ["Cl", "3d", 0.4938, 0.5062, 0.2329], ["Cl", "3d", 0.8385, 0.1615, 0.7668]], "relaxed_in": "r²SCAN+U+rVV10 (U = 2.7 eV on Mo)", "starting_structure": "a calculated one, made by putting other elements into a structure from the Materials Project or the Crystallography Open Database and relaxing it with the learned potential PET-OMat"}, "ground_state": {"method": "r²SCAN+U+rVV10", "program": "dft", "energy_above_hull_meV_per_atom": 15, "band_gap_eV": 2.88, "magnetic_order": "antiferromagnetic"}, "notes_on_the_results": {"notes": ["The remaining notes are on the crystal's structure and ground state.", "The crystal's relaxation moved far from the starting structure.", "In its magnetic order, a distortion strains the crystal by up to 0.7% and shifts atoms by up to 0.03 Å, which is averaged out in the structure that is given.", "A U works against bonds between atoms of Mo or W, and favours moments in their place. In this crystal, atoms of Mo or W have moments, and their polyhedra share edges or faces. Not all such neighbours really bond. But if these do, their moments, their couplings and the gap may be false, and a form with shorter bonds may be more stable.", "The gap in r²SCAN+U+rVV10 may be too narrow, but a U on Mo or W can also open a gap in a crystal that is really a metal."]}, "run_times": {"this_property": ["HSE06 single point with band energies (22 atoms, 18 k-points, bands at 7 k-points, spin-polarised): 69 s on 16 vCPUs (AMD EPYC).", "PBEsol+U single point (22 atoms, 6 k-points, spin-polarised): 11 s on 4 vCPUs (AMD EPYC).", "HSE06 single point (22 atoms, 18 k-points, spin-polarised): 32 s on 16 vCPUs (AMD EPYC).", "Together these used 28 vCPU-minutes."]}}